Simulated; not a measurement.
{"formula": "Al5As3S3", "space_group": "Pmm2", "property": "point defect", "of": {"defect": "Mg on Al's site", "site": ["Al", "2g", 0, 0.3462, 0.0311]}, "method": {"name": "DD-RSH-CAM supercell at one k-point, with the atoms held where r²SCAN left them after a search in PBEsol, and corrected for its size", "program": "VASP 6.6.1, with our DFT code for the band gap and the permittivities, and pydefect 0.10.1 for the correction", "known_error": "Four deep acceptors' levels were 0.4 to 1.2 eV deeper than measured."}, "notes": ["Charges from +1 to −1 were calculated, in a supercell of 55 atoms whose images lie 9.6 Å apart. There, at one mean-value k-point, away from Γ, VASP relaxed twelve defect structures with PBEsol, and then, with r²SCAN, the best at each charge that the defect held. A relaxation stops, often at its first step in the second functional, once it is predicted to gain under 4 meV more in the first or 8 meV in the second, and that gain is counted. One that runs out of steps may have up to 50 meV left. The size correction (after Kumagai and Oba) uses a static permittivity of 8.0 to 9.6 by axis. Of three sites it is on the one that is lowest at a charge of −1, by 0.30 and 0.46 eV in PBEsol. Its other charges were started only there, and on another site its levels may differ.", "Only the nearest neighbours are listed, so longer bonds may be left out.", "The remaining notes are on the crystal's structure and ground state.", "The gap in r²SCAN is typically 20 to 30% too narrow, by our tests."], "values": {"host_band_gap_eV": 2.67, "stable_charges": [0, -1], "further_charges_may_be_stable": true, "transition_levels": [{"charges": "0/-1", "above_valence_band_eV": 0.59, "below_conduction_band_eV": 2.08}]}, "structure": {"cell": {"a": 3.878, "b": 11.617, "c": 5.583}, "sites": [["Al", "1a", 0, 0, 0], ["Al", "2g", 0, 0.3462, 0.0311], ["Al", "2h", 0.5, 0.1755, 0.5045], ["As", "1c", 0.5, 0, 0.2621], ["As", "2g", 0, 0.178, 0.7641], ["S", "1b", 0, 0.5, 0.8066], ["S", "2h", 0.5, 0.3367, 0.2687]], "relaxed_in": "r²SCAN", "starting_structure": "a calculated one, made by putting other elements into a structure from the Materials Project or the Crystallography Open Database and relaxing it with the learned potential PET-OMat"}, "ground_state": {"method": "r²SCAN", "program": "our DFT code", "energy_above_hull_meV_per_atom": 25, "magnetic_order": "none"}, "notes_on_the_results": {"notes": ["VASP then ran DD-RSH-CAM on two of the defect's structures and on the perfect cell, with the atoms held. Those are the states that were stable in r²SCAN or might become so, and the hybrid hasn't tested any other charge. The valence-band top is the perfect cell's highest level, moved by r²SCAN's step from its k-point to the true top, and the gap of 2.7 eV is DD-RSH-CAM's by our DFT code. DD-RSH-CAM's share of exact exchange falls from 100% at short range to 16% at long range, which is the inverse of the crystal's electronic permittivity, and is half way between at 0.4 Å.", "As the Fermi level rises through the gap, the defect's charge goes from 0 to −1. (0/−1) lies 0.59 eV above the valence-band top and 2.08 eV below the conduction-band bottom. No positive state was found to be stable in the gap (but no starting structure put a second hole into the first one's distortion).", "Counting from the valence-band top, the study from r²SCAN's energies, in HSE06's gap of 2.3 eV, has (0/−1) at 0.71 eV. That puts (0/−1) 1.59 eV below HSE06's conduction-band bottom. That study's energy at a charge of 0 isn't plain r²SCAN's, whose self-interaction tends to spread a carrier. The trapped hole's energy is taken from its orbital, as calculated in the same structure without that carrier.", "At a charge of −1, it has 3 S at 2.33 to 2.51 Å and 1 As at 2.60 Å, where Al had 3 S at 2.18 to 2.35 Å and 1 As at 2.46 Å. At a charge of 0, with one unpaired electron and 90% of the atoms' spin on two S, it has 3 S at 2.42 to 2.48 Å and 1 As at 2.59 Å, where Al had 3 S at 2.18 to 2.35 Å and 1 As at 2.46 Å.", "With self-interaction taken out, the study in r²SCAN traps a hole 0.71 eV from the valence-band top, at a charge of 0. Methods can differ by half an eV or more on such a carrier, even on one structure."]}, "run_times": {"this_property": ["Our DFT code, r²SCAN DFPT permittivity and Born charges with their ground state (11 atoms, 64 k-points, further k-points of its own for the field's response): 61 s on 4 vCPUs (AMD EPYC 9R45).", "Our DFT code, RPA@r²SCAN dielectric matrix at one q-point with its ground state (11 atoms, 4 k-points, 1,049 empty bands, 150 eV screening cutoff): 30 s on 16 vCPUs (AMD EPYC).", "Our DFT code, DD-RSH-CAM single point (11 atoms, 32 k-points): 51 s on 16 vCPUs (Intel Xeon).", "Our DFT code, DD-RSH-CAM's screened stand-in single point with band energies (11 atoms, 32 k-points, bands at 4 k-points): 63 s on 16 vCPUs (AMD EPYC).", "Our DFT code, r²SCAN single point (11 atoms, 32 k-points): 7 s on 4 vCPUs (AMD EPYC).", "Our DFT code, HSE06 single point with band energies (11 atoms, 32 k-points, bands at 4 k-points): 83 s on 16 vCPUs (AMD EPYC).", "Our DFT code, r²SCAN single point with band energies (11 atoms, 72 k-points, bands at 4 k-points): 14 s on 4 vCPUs (AMD EPYC).", "Our DFT code, r²SCAN DFPT Γ-point phonons, permittivity and Born charges with their ground state (11 atoms, 64 k-points, further k-points of its own for the field's response): 47 s on 16 vCPUs (AMD EPYC).", "pydefect, finite-size charge corrections, 20 runs: 2 to 3 s each on 4 vCPUs, summing to 43 s.", "Its runs, timed or not, include those on the perfect crystal, and the semilocal search for the defect's structures."]}}